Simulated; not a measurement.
{"formula": "Ba6P3O", "space_group": "Cmc2_1", "property": "magnetic ground state among collinear orders", "method": {"name": "r²SCAN+rVV10", "program": "dft", "known_error": "On metals with no moment on V to Ni or in an f shell in our tests, it told rightly whether a magnet has a net moment or is an antiferromagnet in 4 of 7, gave moments to 7 of 18 that have no magnetic order, and made weak magnets' moments several times too large. Its competing phases and elements may have used one too. Put on one zero, their energies agreed within 0.13 meV per atom in nine of ten, but about one magnetic run in fifty ended in another state."}, "notes": ["The moments are spins alone, and a site's is that within a sphere whose radius is about 0.4 of its atom's shortest bond.", "A label such as Ba4 counts that element's sites, in the structure's order.", "The polarisation is averaged over about 0.1 eV.", "r²SCAN+rVV10 can give a metal moments that are too large, or that the real one lacks, and can choose the wrong order."], "caution": "Some of these results are doubtful; see the notes after them.", "structure": {"cell": {"a": 12.426, "b": 15.492, "c": 7.507}, "sites": [["Ba", "4a", 0, 0.0365, 0], ["Ba", "4a", 0, 0.212, 0.4844], ["Ba", "8b", 0.1515, 0.2607, 0.9964], ["Ba", "8b", 0.1534, 0.4837, 0.4661], ["P", "4a", 0, 0.3796, 0.7447], ["P", "8b", 0.1817, 0.1051, 0.6967], ["O", "4a", 0, 0.1787, 0.1475]], "relaxed_in": "r²SCAN+rVV10", "starting_structure": "a calculated one from the Alexandria database"}, "values": {"magnetic_order": "ferromagnetic", "kind_of_order_is_decided_in_this_method": false, "net_moment_μB_per_formula_unit": 0.9, "magnetisation_T": 0.029, "site_moments_μB": {"Ba4": 0.04}, "spin_polarisation_at_fermi_level_percent": 70, "list_of_orders": [{"order": "parallel spins", "energy_meV_per_magnetic_atom": 0}, {"order": "no moments", "energy_meV_per_magnetic_atom": 62}]}, "ground_state": {"method": "r²SCAN+rVV10", "program": "dft", "energy_above_hull_meV_per_atom": 58}, "notes_on_the_results": {"notes": ["By their coarse meshes of k-points, the list's energies can be several meV off.", "The magnetic order is undecided, since no order with opposed spins was tried. The values are for parallel spins.", "This is the lowest state found from two collinear starts. The list's distances and energies, per magnetic atom, are from rougher runs with fewer k-points, on the structure relaxed from parallel spins. With the two compared states relaxed and with the full k-points, the best other state lies 49 meV per magnetic atom higher. Most of the moment lies outside the spheres of the atoms that count as magnetic, so these energies aren't couplings between those atoms' spins. The atoms that count as magnetic here are 1/3 of the Ba.", "It isn't a half-metal: the minority spin has a gap of 1.18 eV, but the Fermi level lies 0.28 eV above it."]}}